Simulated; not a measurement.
{"formula": "Hf2Ni", "space_group": "C2/m", "property": "Bader charges", "method": {"name": "r²SCAN, with Bader's analysis of the density", "program": "our DFT code", "known_error": "In our tests on over 100 crystals, our DFT code's and VASP's mean charges of an element differed by 0.01 e in the median, and by about 0.3 e at most, in perchlorates, where our DFT code's match a calculation with all the electrons."}, "notes": ["Sites are numbered by element in the order of the structure's list, and are given only where an element's atoms differ by 0.05 e or more.", "A Bader charge is not an oxidation state: in a salt it's usually smaller, and in an alloy it also counts how the atoms share the space.", "Our own script averages the atoms' charges, and gives any maximum of the density on a bond between two like atoms of a non-metal or metalloid to those atoms.", "Electrons between the atoms, as in an electride, count as an atom's unless the density has a maximum there.", "The values leave out spin–orbit coupling."], "caution": "The crystal's structure or ground state is in some doubt; see the notes after the results.", "values": {"mean_charges_e": {"Hf": 0.85, "Ni": -1.7}, "charges_of_unlike_sites_e": {"Hf1": 1.13, "Hf2": 0.57}, "mean_basin_volumes_Å3": {"Hf": 17.8, "Ni": 18.8}}, "structure": {"cell": {"a": 10.654, "b": 3.207, "c": 7.705, "beta": 124.18}, "sites": [["Hf", "4i", 0.0814, 0, 0.3603], ["Hf", "4i", 0.3408, 0, 0.9326], ["Ni", "4i", 0.3658, 0, 0.3365]], "relaxed_in": "r²SCAN", "starting_structure": "a calculated one from the Alexandria database"}, "ground_state": {"method": "r²SCAN", "program": "our DFT code", "energy_above_hull_meV_per_atom": 28, "magnetic_order": "none"}, "notes_on_the_results": {"notes": ["The remaining notes are on the crystal's structure and ground state.", "Another structure of this formula, a measured one (COD 1524523) in space group I4/mcm, lies 15 meV per atom below the crystal."]}, "run_times": {"this_property": ["Our DFT code, r²SCAN single point with Bader charges (6 atoms, 882 k-points): 58 s on 4 vCPUs (Intel Xeon)."]}}